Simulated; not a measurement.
{"formula": "LiPd5Tl2", "space_group": "I4/mmm", "property": "orbital make-up of the electronic states", "method": {"name": "r²SCAN, with Löwdin's projections of the states", "program": "our DFT code", "known_error": "In our tests on 61 crystals, our DFT code and VASP agreed within 0.05 eV on a centre and 1 point on a share nine times in ten, but another choice of orbitals often changes a share by 10 to 60% of itself, and typically moves a centre by 0.1 eV, or by 0.3 for an early metal's d and 0.7 for a metal's p."}, "notes": ["Our DFT code projects the states on free atoms' orbitals, made orthogonal by Löwdin's method, and our own script averages over energy, so counts and shares are approximate.", "A shell's centre is the mean energy of the middle 80% of its filled states, over all its element's atoms, and its marks are the means around their 10% and 90% points. Its count includes its share of the bonds, so a formally empty shell has one too.", "Energies are from the Fermi level, and states are counted down to −12 eV, or −17 for Tl 6s and Tl 6p. A shell may have gaps between its marks, so its centre is a mean and needn't be a level. Weight in a distant band can pull a mark far out, and the centre too.", "Densities of states are of both spins, and are converged to about 5%, except beside narrow peaks and in dips. Those at the Fermi level are averaged over about 0.1 eV, so beside a steep edge they take in its tail.", "The rest of the states lies in shells that aren't named, such as most elements' outer s, or in no orbital, as between the atoms. Most metals' empty p shells aren't projected on, so their neighbours' counts and shares take in part of that weight.", "These states are calculated without spin–orbit coupling, which would split Tl 6p."], "values": {"filled_shells": {"Pd 4d": {"electrons_per_atom": 9.4, "centre_eV": -2.46, "lower_mark_eV": -4.0, "upper_mark_eV": -1.0}, "Tl 6s": {"electrons_per_atom": 1.3, "centre_eV": -7.02, "lower_mark_eV": -8.5, "upper_mark_eV": -1.3}, "Tl 6p": {"electrons_per_atom": 1.9, "centre_eV": -3.29, "lower_mark_eV": -5.4, "upper_mark_eV": -0.9}}, "states_at_the_fermi_level_per_eV_per_atom": 0.41, "mean_states_per_eV_per_atom_in_ranges_from_the_fermi_level": {"−1.5 to 0 eV": 1.0, "−0.3 to 0 eV": 0.49, "0 to 0.3 eV": 0.3, "0 to 1.5 eV": 0.29}, "shares_at_the_fermi_level_percent": {"Pd 4d": 48, "Tl 6p": 17, "Tl 6s": 10, "the rest": 26}, "states_at_the_fermi_level_per_eV_per_atom_of_its_element": {"Pd 4d": 0.31, "Tl 6s": 0.16, "Tl 6p": 0.27}}, "structure": {"cell": {"a": 5.851, "c": 7.671}, "sites": [["Li", "2a", 0, 0, 0], ["Pd", "2b", 0, 0, 0.5], ["Pd", "8f", 0.25, 0.25, 0.25], ["Tl", "4c", 0, 0.5, 0]], "relaxed_in": "r²SCAN", "starting_structure": "a calculated one from the Alexandria database"}, "ground_state": {"method": "r²SCAN", "program": "our DFT code", "energy_above_hull_meV_per_atom": 12, "magnetic_order": "none"}, "notes_on_the_results": {"notes": ["Within 1.5 eV of the Fermi level the density of states, per eV and atom and averaged over about 0.1 eV, is highest (1.91) at −1.25 eV. Within 1.5 eV of the Fermi level it is lowest (0.14) at +0.60 eV."]}, "run_times": {"this_property": ["Our DFT code, r²SCAN single point with density of states (8 atoms, 9×9×9 k-mesh, 16×16×16 k-mesh for the density of states): 28 s on 16 vCPUs (Intel Xeon)."]}}